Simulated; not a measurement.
{"subject": "A step of wet etching: the Si–O bond of Si(OH)₃–OSiH₃, attacked in water by H₃O⁺ (hydrolysis), with 1 further water molecule", "context": "The cluster is a free molecule that stands for one site of SiO₂, with no lattice to hold it. The etchant is met in acid baths. Clusters and etchants are crossed systematically, so this needn't be a workable etch, and one step's rate isn't a film's etch rate.", "cluster_smiles": "O[Si:1](O)(O)[O:2][SiH3]", "etchant_smiles": "[OH3+:3]", "numbered_atoms": "1 is the centre, 2 leaves it, and 3 or an atom like it attacks. Protons on N, O, S and halogens are free to move, so the names are of the starting forms.", "total_charge": 1, "method": {"search": "A learned potential (OrbMol-v2), with a correction for the solvent that we fitted to DFT, searched at random for the complexes, intermediates and saddles, with protons passing directly or by way of the other molecules. It kept only paths on which the named etchant breaks the named bond, though a water may bind the centre too, and which leave the cluster's other bonds whole. So an attack by another of the molecules, on another bond or on a capping group may be faster. Most of that search ran on a quicker network that we taught to copy the potential, which then refined the lowest. All structures are closed shells, so no path by way of radicals, or of the solid's own electrons and holes, was searched.", "structures_and_vibrations": "B3LYP-D4 in PySCF, in a C-PCM continuum of water with SMD's radii (but at least 2 Å for metals), then converged the lowest candidates, followed each saddle downhill to both its ends by relaxations in short steps, and gave the vibrations, by differences of its forces. Its basis is def2-SVP on H to F, and def2-TZVP on heavier atoms without the main groups' f functions, with diffuse functions on N, chalcogens and halogens. Every structure, vibration and energy here is from DFT or beyond. ", "energies": "Final energies are single points by PySCF, in the def2-TZVPD basis with density fitting, in SMD's continuum of water at 25 °C, with SMD18's radii for Br and I and at least 2 Å for each metal. Elements past Kr have def2's scalar-relativistic core potentials, and there is no other relativity, no spin–orbit coupling and no counterpoise correction. The second continuum is C-PCM, with 1.2 times the van der Waals radii (1.32 Å for H, and at least 2.4 Å for metals) and no surface tensions. The values in a vacuum are on the same structures. There most ions with two or more negative charges don't bind their last electrons, which only the basis holds in. CCSD(T) is a composite estimate of its basis limit in a vacuum, with ωB97M-V's solvation energy added: Hartree–Fock in quadruple zeta, MP2's correlation extrapolated from triple and quadruple zeta (both by PySCF), and Psi4's DLPNO-CCSD(T) less its local MP2 in triple zeta, with its normal cut-offs, but for a tight one on pairs and looser ones on triples. The bases are jun-cc-pV(n+d)Z for H, B to F and Al to Cl, cc-pwCVnZ for the d block, and aug-cc-pwCVnZ less its highest diffuse shell for the heavier p block, with core potentials from Cu on. The d block's outer cores and the heavier p block's d shells are correlated, and other cores are frozen. On 14 small reactions of ours, the local approximation was 0.014 eV (0.6% of their mean size) from canonical CCSD(T) on average, and at most 0.04 eV (3%), and bound every complex a little too weakly.", "charges_and_bond_orders": "Charges, Wiberg's bond orders (both in intrinsic atomic orbitals) and frontier levels are ωB97M-V's in SMD. Atoms are numbered by their lines in that point's own structure, and angles are in degrees.", "free_energies": "A free energy adds to each method's energy the zero-point and thermal terms of a rigid rotor and harmonic oscillator, with Grimme's free-rotor entropy for soft modes, at 1 mol/L. Each state is the lowest arrangement that was found for it, with no symmetry number or entropy of conformers, so values are for one bond. Changes of conformer and of hydrogen bonds, the moves of protons away from an intermediate's centre or within the reactants' and products' complexes, and a metal's uptake of water are all taken to be fast.", "barriers_and_rates": "The barrier is the largest rise in free energy along the path, from the separate reactants, their complex, or any intermediate that is reached before that rise's top. B3LYP-D4, with estimated thermal terms, judges which minima off the path are so reached. But where such a minimum seemed deep enough to raise the barrier, and its way in lay within about 30 kJ/mol of that top, ωB97M-V at 25 °C settles it for all methods. Every method's barrier is along the path that is lowest by ωB97M-V, which needn't be its own lowest. Rates are Eyring's, with no tunnelling or recrossing. The continuum is that of pure water at 25 °C at every temperature, which is a rough stand-in for a hot or concentrated bath, and its own entropy is counted in the energy. Bringing molecules together costs a gas's entropy here, so a barrier from the separate reactants probably grows too fast with temperature, by roughly 15 kJ/mol in 100 K, and these rates give no reliable activation energy."}, "known_errors": "These calculations missed their check against measurements, in every method. On 31 measured rates of molecules in water, ωB97M-V's barriers are 13 kJ/mol (17%) off on average, which is over a hundredfold in rate. It orders 49 of 53 clearly different pairs of molecules' rates rightly, but its differences are about as far off as the measured ones are large. Against 19 etch rates of Si, Ge and their compounds, each taken as one site's barrier, it's 27 kJ/mol (30%) off, and orders only 16 of 21 clear pairs rightly, so it doesn't predict selectivities. Its 22 activation energies are 30 kJ/mol (51%) too low on average. No molecule tested an oxidation, fluoride's attack on Si, or any bond of Si or Ge but Si–O, and nothing tested HfO₂, ZrO₂, a low-k film or any III–V compound but AlN. For Si–O bonds, ωB97M-V's barriers are 13 kJ/mol (19%) too high on average for four methylsiloxanes with H₃O⁺ and OH⁻, but 30 (30%) too low against six etch rates of silica. The continuum alone hydrates a small ion too weakly, so with few waters the separate reactants lie too high, by tens of kJ/mol where there are none, and the levels above them are too low. The barrier can still be much higher, with so little water to carry a proton or hydrate the group that leaves. Water's own path also runs in such a bath, so a barrier above water's doesn't mean that this etchant slows the step. In our own tests, three new searches in place of the one, with an earlier and less thorough way of following them up, moved 102 barriers by 4 kJ/mol (6%) on average, 13 of them by over 10, and by at most 26. Converging and vibrating the structures again in a triple-zeta basis on every atom moved 21 smaller cases' barriers by 1.2 kJ/mol (1.4%) on average, and by at most 4. The forces leave out the grid's response. Adding it, on a finer grid, moved 34 structures' free energies by 0.3 kJ/mol on average (0.4% of a typical barrier), and by at most 3.", "separate_reactants": {"about": "The zero of every level is the cluster alone at 1 mol/L, and the etchant together with its waters at 1 mol/L, each in the continuum.", "cluster": {"centre": "Si2", "centre's_charge": 1.97, "centre's_neighbours": [{"atoms": "Si2–O5", "group": "O(Si), which leaves", "length_ang": 1.618, "bond_order": 0.72, "charge": -1.03, "hydrogen_bonds_accepted": 0}, {"atoms": "Si2–O1", "group": "OH", "length_ang": 1.633, "bond_order": 0.75, "charge": -0.91, "hydrogen_bonds_accepted": 0, "angle_from_the_leaving_atom": 112}, {"atoms": "Si2–O3", "group": "OH", "length_ang": 1.638, "bond_order": 0.75, "charge": -0.92, "hydrogen_bonds_accepted": 0, "angle_from_the_leaving_atom": 105}, {"atoms": "Si2–O4", "group": "OH", "length_ang": 1.633, "bond_order": 0.75, "charge": -0.91, "hydrogen_bonds_accepted": 0, "angle_from_the_leaving_atom": 112}], "highest_filled_eV": -11.136, "lowest_empty_eV": 0.59}, "etchant_with_its_waters": {"molecules": "H₃O⁺ + H₂O", "highest_filled_eV": -13.067}}, "mechanism": "associative: the centre takes a new group, and the bond breaks afterwards", "lowest_path_found": [{"point": "the reactants' complex", "molecules": "Si₂H₆O₄ + H₃O⁺ + H₂O", "free_energy_at_25_C_kJ_per_mol": {"ωB97M-V": 23.7, "PBE0-D3(BJ)": 18.1, "r²SCAN-D4": 20.4, "LC-ωPBE-D3(BJ)": 24.2, "CCSD(T)": 22.9, "ωB97M-V in C-PCM": 17.6}, "energy_without_thermal_terms_by_ωB97M-V_kJ_per_mol": -32.5, "centre": "Si2", "centre's_charge": 1.98, "centre's_neighbours": [{"atoms": "Si2–O5", "group": "O(Si), which leaves", "length_ang": 1.609, "bond_order": 0.75, "charge": -1.02, "hydrogen_bonds_accepted": 0}, {"atoms": "Si2–O1", "group": "OH", "length_ang": 1.639, "bond_order": 0.73, "charge": -0.88, "hydrogen_bonds_accepted": 1, "angle_from_the_leaving_atom": 112}, {"atoms": "Si2–O3", "group": "OH", "length_ang": 1.627, "bond_order": 0.78, "charge": -0.9, "hydrogen_bonds_accepted": 0, "angle_from_the_leaving_atom": 105}, {"atoms": "Si2–O4", "group": "OH", "length_ang": 1.648, "bond_order": 0.7, "charge": -0.86, "hydrogen_bonds_accepted": 1, "angle_from_the_leaving_atom": 112}]}, {"point": "saddle 1", "what": "Between the two ends of its descents, Si2–O7 forms and H16 moves from O8 to O5.", "unstable_mode_per_cm": "416i", "that_mode_mostly_changes": ["O5–H16", "O8–H16"], "free_energy_at_25_C_kJ_per_mol": {"ωB97M-V": 71.4, "PBE0-D3(BJ)": 74.7, "r²SCAN-D4": 72.9, "LC-ωPBE-D3(BJ)": 73.3, "CCSD(T)": 75.1, "ωB97M-V in C-PCM": 66.3}, "energy_without_thermal_terms_by_ωB97M-V_kJ_per_mol": 16.6, "note": "By ωB97M-V, with the thermal terms, it lies under a neighbouring minimum, and so is no barrier from that side.", "centre": "Si2", "centre's_charge": 1.9, "centre's_neighbours": [{"atoms": "Si2–O5", "group": "O(Si), which leaves", "length_ang": 1.757, "bond_order": 0.52, "charge": -0.91, "hydrogen_bonds_accepted": 1}, {"atoms": "Si2–O1", "group": "OH", "length_ang": 1.641, "bond_order": 0.74, "charge": -0.9, "hydrogen_bonds_accepted": 0, "angle_from_the_leaving_atom": 93}, {"atoms": "Si2–O3", "group": "OH", "length_ang": 1.642, "bond_order": 0.75, "charge": -0.91, "hydrogen_bonds_accepted": 0, "angle_from_the_leaving_atom": 94}, {"atoms": "Si2–O4", "group": "OH", "length_ang": 1.645, "bond_order": 0.74, "charge": -0.91, "hydrogen_bonds_accepted": 0, "angle_from_the_leaving_atom": 99}, {"atoms": "Si2–O7", "group": "OH₂", "length_ang": 2.113, "bond_order": 0.28, "charge": -0.69, "hydrogen_bonds_accepted": 0, "angle_from_the_leaving_atom": 178}], "other_changing_bonds": [{"atoms": "O5–H16", "length_ang": 1.228, "bond_order": 0.39}, {"atoms": "O8–H16", "length_ang": 1.188, "bond_order": 0.43}], "other_imaginary_modes_counted_as_real_per_cm": ["15i"]}, {"point": "intermediate 1", "what": "an adduct", "molecules": "Si₂H₉O₅⁺ + H₂O", "free_energy_at_25_C_kJ_per_mol": {"ωB97M-V": 75.3, "PBE0-D3(BJ)": 80.1, "r²SCAN-D4": 80.0, "LC-ωPBE-D3(BJ)": 77.6, "CCSD(T)": 77.0, "ωB97M-V in C-PCM": 66.6}, "energy_without_thermal_terms_by_ωB97M-V_kJ_per_mol": 12.0, "centre": "Si2", "centre's_charge": 1.91, "centre's_neighbours": [{"atoms": "Si2–O5", "group": "OH(Si), which leaves", "length_ang": 1.81, "bond_order": 0.46, "charge": -0.85, "hydrogen_bonds_accepted": 0}, {"atoms": "Si2–O1", "group": "OH", "length_ang": 1.641, "bond_order": 0.73, "charge": -0.9, "hydrogen_bonds_accepted": 0, "angle_from_the_leaving_atom": 89}, {"atoms": "Si2–O3", "group": "OH", "length_ang": 1.643, "bond_order": 0.74, "charge": -0.91, "hydrogen_bonds_accepted": 0, "angle_from_the_leaving_atom": 96}, {"atoms": "Si2–O4", "group": "OH", "length_ang": 1.642, "bond_order": 0.75, "charge": -0.91, "hydrogen_bonds_accepted": 0, "angle_from_the_leaving_atom": 91}, {"atoms": "Si2–O7", "group": "OH₂", "length_ang": 1.994, "bond_order": 0.34, "charge": -0.67, "hydrogen_bonds_accepted": 0, "angle_from_the_leaving_atom": 177}]}, {"point": "saddle 2", "what": "Between the two ends of its descents, Si2–O5 breaks and H16 moves from O7 to O8.", "unstable_mode_per_cm": "163i", "that_mode_mostly_changes": ["Si2–O5", "O8–H16"], "free_energy_at_25_C_kJ_per_mol": {"ωB97M-V": 75.2, "PBE0-D3(BJ)": 79.4, "r²SCAN-D4": 79.0, "LC-ωPBE-D3(BJ)": 78.2, "CCSD(T)": 79.4, "ωB97M-V in C-PCM": 65.8}, "energy_without_thermal_terms_by_ωB97M-V_kJ_per_mol": 22.7, "note": "By ωB97M-V, with the thermal terms, it lies under a neighbouring minimum, and so is no barrier from that side.", "centre": "Si2", "centre's_charge": 1.93, "centre's_neighbours": [{"atoms": "Si2–O5", "group": "OH(Si), which leaves", "length_ang": 2.279, "bond_order": 0.2, "charge": -0.84, "hydrogen_bonds_accepted": 0}, {"atoms": "Si2–O1", "group": "OH", "length_ang": 1.63, "bond_order": 0.77, "charge": -0.9, "hydrogen_bonds_accepted": 0, "angle_from_the_leaving_atom": 85}, {"atoms": "Si2–O3", "group": "OH", "length_ang": 1.635, "bond_order": 0.74, "charge": -0.9, "hydrogen_bonds_accepted": 0, "angle_from_the_leaving_atom": 79}, {"atoms": "Si2–O4", "group": "OH", "length_ang": 1.63, "bond_order": 0.77, "charge": -0.9, "hydrogen_bonds_accepted": 0, "angle_from_the_leaving_atom": 85}, {"atoms": "Si2–O7", "group": "OH₂", "length_ang": 1.746, "bond_order": 0.53, "charge": -0.72, "hydrogen_bonds_accepted": 0, "angle_from_the_leaving_atom": 178}], "other_changing_bonds": [{"atoms": "O7–H16", "length_ang": 1.093, "bond_order": 0.53}, {"atoms": "O8–H16", "length_ang": 1.354, "bond_order": 0.29}]}, {"point": "the products' complex", "molecules": "SiH₄O₄ + SiH₄O + H₃O⁺", "free_energy_at_25_C_kJ_per_mol": {"ωB97M-V": 49.3, "PBE0-D3(BJ)": 44.6, "r²SCAN-D4": 47.4, "LC-ωPBE-D3(BJ)": 51.2, "CCSD(T)": 48.1, "ωB97M-V in C-PCM": 44.9}, "energy_without_thermal_terms_by_ωB97M-V_kJ_per_mol": -10.1, "centre": "Si2", "centre's_charge": 1.98, "centre's_neighbours": [{"atoms": "Si2–O5", "group": "OH(Si), which leaves", "length_ang": 3.916, "bond_order": 0, "charge": -0.85, "hydrogen_bonds_accepted": 1}, {"atoms": "Si2–O1", "group": "OH", "length_ang": 1.625, "bond_order": 0.78, "charge": -0.91, "hydrogen_bonds_accepted": 0}, {"atoms": "Si2–O3", "group": "OH", "length_ang": 1.641, "bond_order": 0.72, "charge": -0.88, "hydrogen_bonds_accepted": 1}, {"atoms": "Si2–O4", "group": "OH", "length_ang": 1.65, "bond_order": 0.7, "charge": -0.86, "hydrogen_bonds_accepted": 1}, {"atoms": "Si2–O7", "group": "OH", "length_ang": 1.625, "bond_order": 0.78, "charge": -0.91, "hydrogen_bonds_accepted": 0}]}], "barrier": {"at_25_C_kJ_per_mol": {"ωB97M-V": 75.3, "PBE0-D3(BJ)": 80.1, "r²SCAN-D4": 80.0, "LC-ωPBE-D3(BJ)": 78.2, "CCSD(T)": 79.4, "ωB97M-V in C-PCM": 66.6}, "range_over_the_methods_kJ_per_mol": 13.5, "that_range_as_percent_of_ωB97M-V's_barrier": 18, "by_ωB97M-V_it_runs": "from the separate reactants to intermediate 1", "its_parts_by_ωB97M-V_kJ_per_mol": {"energy_in_a_vacuum": -78.2, "the_continuum": 90.2, "zero_point_energy": 16.5, "thermal_enthalpy": -0.7, "minus_T_times_entropy": 47.6}, "the_same_rise_by_the_structures'_B3LYP-D4_kJ_per_mol": 88.8}, "rates": [{"celsius": 25, "barrier_by_ωB97M-V_kJ_per_mol": 75.3, "log10_of_the_rate_per_second_with_1_mol_per_L_of_etchant": {"ωB97M-V": -0.4, "PBE0-D3(BJ)": -1.2, "r²SCAN-D4": -1.2, "LC-ωPBE-D3(BJ)": -0.9, "CCSD(T)": -1.1, "ωB97M-V in C-PCM": 1.1}, "log10_of_the_dilute_rate_constant_from_the_separate_reactants_by_ωB97M-V_L_per_mol_s": -0.4}, {"celsius": 80, "barrier_by_ωB97M-V_kJ_per_mol": 84.1, "log10_of_the_rate_per_second_with_1_mol_per_L_of_etchant": {"ωB97M-V": 0.4, "PBE0-D3(BJ)": -0.3, "r²SCAN-D4": -0.3, "LC-ωPBE-D3(BJ)": 0.1, "CCSD(T)": -0.1, "ωB97M-V in C-PCM": 1.7}}, {"celsius": 160, "barrier_by_ωB97M-V_kJ_per_mol": 96.6, "log10_of_the_rate_per_second_with_1_mol_per_L_of_etchant": {"ωB97M-V": 1.3, "PBE0-D3(BJ)": 0.7, "r²SCAN-D4": 0.7, "LC-ωPBE-D3(BJ)": 1.0, "CCSD(T)": 0.9, "ωB97M-V in C-PCM": 2.4}}], "net_reaction": {"about": "That bond's reaction with the neutral reagent, between separate molecules in the continuum with no explicit water, each at 1 mol/L but for water, which is pure. Against eight measured equilibria, ωB97M-V's net reactions are 28 kJ/mol (109%) too favourable for the four in which HF replaces a borate's OH, and 6 (47%) off on average for the rest.", "smiles": "O + O[Si](O)(O)O[SiH3] >> O[SiH3] + O[Si](O)(O)O", "free_energy_at_25_C_kJ_per_mol": {"ωB97M-V": 4.7, "PBE0-D3(BJ)": 5.0, "r²SCAN-D4": 3.9, "LC-ωPBE-D3(BJ)": 6.6, "CCSD(T)": 7.1, "ωB97M-V in C-PCM": 5.4}, "energy_without_thermal_terms_by_ωB97M-V_kJ_per_mol": 17.2}, "other_saddles_or_held_points": {"about": "These are the structures' own B3LYP-D4 energies, with no thermal terms, above the reactants' complex. None is on the paths above.", "list": [{"between": ["the reactants' complex", "an adduct"], "is_a_saddle": true, "energy_kJ_per_mol": 69.8, "changing_bonds_ang": ["Si–O 2.23"]}]}, "starts_in_the_search": 10491, "series": ["Si–OSiH₃, with OH or F on the centre, in which what changes is the number of F groups on the centre", "Si–OSiH₃, with OH or OSiH₃ on the centre, in which what changes is the number of OSiH₃ groups on the centre", "Si(OH)₂–OSiH₃, with OH or O⁻ on the centre, in which what changes is the number of O⁻ groups on the centre", "Si(OH)₃ bound to another Si through O, in which what changes is the group that leaves", "Si–OSiH₃, with OH or CH₃ on the centre, in which what changes is the number of CH₃ groups on the centre", "Si–OSiH₃, with OH or H on the centre, in which what changes is the number of H groups on the centre", "Si–OSiH₃, with OH or NH₂ on the centre, in which what changes is the number of NH₂ groups on the centre", "Si(OH)₃ bound to SiH₃ through a bridge, in which what changes is the bridge", "Si(OH)₃–OSiH₃ with each etchant"], "structures_ang": {"the separate cluster": ["O -1.291 1.929 0.038", "Si -0.788 0.436 0.470", "O 0.247 0.451 1.739", "O -2.203 -0.311 0.795", "O 0.019 -0.307 -0.720", "Si 1.414 -0.958 -1.309", "H -0.630 2.605 -0.171", "H -0.037 0.858 2.571", "H -2.192 -1.245 1.052", "H 2.207 0.100 -1.977", "H 2.203 -1.549 -0.201", "H 1.050 -2.008 -2.287"], "the reactants' complex": ["O -0.255 -0.713 -1.363", "Si -1.303 -0.007 -0.319", "O -2.785 0.234 -0.946", "O -0.528 1.408 0.020", "O -1.547 -0.894 1.000", "Si -1.006 -1.652 2.364", "O 2.380 -0.041 -1.678", "O 2.064 1.806 -0.098", "H -0.458 -1.597 -1.709", "H -2.877 0.727 -1.776", "H -1.002 2.100 0.509", "H -0.098 -2.759 1.983", "H -2.186 -2.183 3.081", "H -0.284 -0.678 3.215", "H 2.574 0.267 -2.579", "H 2.298 1.005 -0.808", "H 1.446 -0.364 -1.692", "H 1.068 1.725 0.043", "H 2.500 1.615 0.752"], "saddle 1": ["O 0.047 -1.443 1.356", "Si -0.368 0.013 0.722", "O 0.539 1.341 1.054", "O -1.882 0.242 0.118", "O 0.468 -0.315 -0.788", "Si 0.996 -1.815 -1.372", "O -1.398 0.322 2.541", "O 0.991 1.583 -2.188", "H -0.398 -1.755 2.156", "H 0.281 1.900 1.799", "H -1.971 0.160 -0.843", "H 2.138 -2.299 -0.572", "H 1.417 -1.538 -2.762", "H -0.128 -2.772 -1.346", "H -2.106 0.989 2.527", "H 0.722 0.664 -1.484", "H -0.886 0.482 3.353", "H 0.185 1.926 -2.617", "H 1.354 2.314 -1.654"], "intermediate 1": ["O 0.463 -0.958 1.654", "Si -0.351 0.173 0.787", "O 0.144 1.739 0.761", "O -1.782 -0.214 0.082", "O 0.560 -0.342 -0.690", "Si 1.916 -1.383 -0.775", "O -1.270 0.718 2.471", "O -0.300 0.489 -2.867", "H 0.450 -0.926 2.621", "H 0.739 1.999 0.042", "H -2.601 0.021 0.542", "H 1.509 -2.752 -0.412", "H 2.971 -0.855 0.107", "H 2.315 -1.307 -2.195", "H -1.911 0.114 2.887", "H 0.179 0.022 -1.617", "H -1.662 1.609 2.496", "H -1.270 0.423 -2.907", "H -0.101 1.433 -2.987"], "saddle 2": ["O -1.899 1.023 0.127", "Si -0.364 0.494 -0.008", "O 0.242 -0.332 1.267", "O 0.303 0.243 -1.473", "O -1.316 -1.554 -0.316", "Si -1.000 -2.923 0.623", "O 0.371 2.067 0.177", "O 2.550 2.776 -0.679", "H -2.598 0.361 0.235", "H 0.947 0.075 1.792", "H 0.238 -0.646 -1.852", "H 0.445 -3.224 0.570", "H -1.446 -2.679 2.008", "H -1.780 -4.026 0.015", "H -1.926 -1.647 -1.067", "H 1.350 2.359 -0.212", "H 0.057 2.694 0.851", "H 2.564 2.772 -1.652", "H 3.260 2.168 -0.407"], "the products' complex": ["O 2.065 1.258 2.554", "Si 0.970 0.232 1.930", "O -0.141 0.968 0.972", "O 1.625 -0.860 0.882", "O -0.956 0.220 -1.480", "Si -2.495 0.306 -2.126", "O 0.342 -0.469 3.254", "O 1.020 -1.301 -1.595", "H 2.578 1.828 1.962", "H 1.335 -1.158 -0.637", "H 2.294 -1.483 1.211", "H -2.886 1.724 -2.303", "H -3.465 -0.371 -1.234", "H -2.411 -0.384 -3.430", "H -0.354 -1.138 3.158", "H -0.647 1.715 1.329", "H -0.757 0.565 -0.570", "H 1.711 -0.958 -2.192", "H 0.172 -0.695 -1.683"]}, "run_times": ["search by a learned potential (OrbMol-v2) plus a model of solvation, 2 runs (12 to 19 atoms): 74 to 909 s each on 16 vCPUs (AMD EPYC).", "convergence of saddles, with the descents to their ends, by B3LYP-D4 in C-PCM water, in PySCF, 6 runs (19 atoms): 322 to 1,121 s each on 8 vCPUs (AMD EPYC, Intel Xeon).", "relaxation of the lowest candidates by B3LYP-D4 in C-PCM water, in PySCF, 3 runs (19 atoms): 266 to 328 s each on 8 vCPUs (AMD EPYC, Intel Xeon).", "vibrations by B3LYP-D4 in C-PCM water, in PySCF, 5 runs (19 atoms): 271 to 377 s each on 16 vCPUs (AMD EPYC, Intel Xeon).", "def2-TZVPD single points in PySCF, in four functionals in SMD water, and in ωB97M-V also in C-PCM and a vacuum, 12 runs (3 to 19 atoms): 18 to 393 s each on 4 vCPUs (AMD EPYC, Intel Xeon).", "relaxation of the lowest candidates by B3LYP-D4 in C-PCM water, in PySCF, 5 runs (3 to 12 atoms): 15 to 195 s each on 4 vCPUs (AMD EPYC).", "vibrations by B3LYP-D4 in C-PCM water, in PySCF, 5 runs (3 to 12 atoms): 7 to 177 s each on 4 vCPUs (AMD EPYC).", "search by a learned potential (OrbMol-v2) plus a model of solvation, 4 runs (3 to 9 atoms): 10 to 208 s each on 4 vCPUs (AMD EPYC)."]}